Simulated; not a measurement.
{"material": "amorphous SiO₂/largely crystalline HfO₂ with an oxide layer of 75% V and 25% Sr", "family": "dipole layers between amorphous silica and largely crystalline hafnia", "design": {"dopant": "V", "codopant": "Sr", "share": 25}, "added_cations_1e14_per_cm2": {"Sr": 1.81, "V": 5.44}, "method": "Learned potentials made this structure. NEP89 quenched the two films, and PET-MAD relaxed them, and then, with every mass set to 25 u, melted the middle of the stack at 5000 K, held it at 3200 K for 4.5 ps, cooled it to 1400 K in 9 ps and then to 100 K, and relaxed it. r²SCAN at 500 eV (PAW, Γ point, dipole correction) then relaxed it for up to 12 steps, towards 0.12 eV/Å. Atoms tagged 0 stayed where the potentials put them, and those tagged 2 moved as one body. The undoped stacks' and crystalline oxides' values were calculated beforehand in the DFT code, with the same PAW files. A threshold shift is the vacuum step of a blank, which is the same stack with a layer of HfO₂, less this stack's.", "check_against_measurements": "This method missed its check: for six elements, differences between mean shifts were 0.32 V off, where 0.25 was allowed and predicting no change gives 0.44. That supports a large change's direction, and not its size. The other quantities are unchecked. Measured with Sr alone, in other stacks: the most negative of five caps of unknown dose (Kirsch et al., Applied Physics Letters, 2008), whose shifts were 0.25 to 0.6 V in size (Sivasubramani et al., VLSI Symposium 2007). No measured shift was compared for V.", "limits": "There is no silicon channel, gate metal or fixed charge, and the layer was put at the interface by hand. The potentials have no explicit long-range electrostatics. PET-MAD's energies favour large dipoles more than r²SCAN's do, so it probably exaggerates differences between layers. The slab's free faces can set its gap. The melt's height is fixed by an assumed volume for each oxide, which the added thickness mostly repeats.", "note": "This is one small glass. Its step scatters from glass to glass by 0.6 to 1.2 V, depending on the layer, so only the mean of many is a prediction. A state's shares are as the DFT code divides it among the atoms, and another division would give other shares.", "zero_of_the_shifts": "The blank only adds HfO₂ to HfO₂, which should shift nothing, yet its vacuum step lies 0.26 ± 0.05 V from that of the stack with no layer, for an unknown cause. So the zero of these shifts is unsure by about that much, and those from the blank were mostly more negative than the measured ones.", "threshold_shift_of_all_cells_V": {"mean": -0.378, "standard_error": 0.071, "cells": 126, "mean_from_the_stack_with_no_layer": -0.111}, "r2SCAN": {"vacuum_step_hafnia_less_silica_eV": -1.786, "slab_gap_eV": 1.905, "highest_filled_state_shares": {"O": 0.95, "Si": 0.03, "Hf": 0.01, "V": 0.0, "Sr": 0.0}, "lowest_empty_state_shares": {"O": 0.25, "Si": 0.0, "Hf": 0.04, "V": 0.71, "Sr": 0.0}, "threshold_shift_V": -0.072, "largest_force_left_eV_per_angstrom": 0.089, "dopants": {"Sr": {"effective_coordination_number": 6.13, "oxygen_bond_angstrom": 2.598, "share_of_its_oxygens_on_Si": 0.0, "share_of_its_oxygens_on_Hf": 0.62}, "V": {"effective_coordination_number": 3.85, "oxygen_bond_angstrom": 1.714, "share_of_its_oxygens_on_Si": 0.08, "share_of_its_oxygens_on_Hf": 0.67}}, "Si_O_Si_bridges": 46, "oxygens_on_one_Si": 4, "O_O_bonds": 0}, "structure_from_the_learned_potentials": {"cell_angstrom": [10.5, 10.5, 30.0], "elements": "O O Si O Si O O O O O Si Si O O O O O O O Si O O Si O O O O O Si O O O O Si O Si O Si O O Si O O O Si O O O Si O Si Si Si Si Si O O O O O O O O O Si Si Si Si O Si O Si Hf O O O Hf Hf O O O O O O Hf Hf O O O O O O O O O O O O O O O Hf Hf O O Hf Hf O O Hf Hf O O O Hf O O Hf Hf Hf O Hf O O O O O Hf O O Hf Hf O Hf O O O O Hf Hf O O Hf Hf O V O O V O O O O O Sr V O O O O O O V O V V O O Sr", "tags": "0001001101111000001110110011010100000101011001001011111111001111100000001122122121212221211112212222221121111222212211221121211222112111121211121111111111111111111111111", "positions_angstrom": [[3.497, 2.172, 6.376], [4.709, 10.22, 8.703], [0.591, 2.062, 8.738], [7.454, 2.582, 9.424], [2.102, 1.363, 6.387], [1.678, 7.81, 5.279], [0.63, 2.193, 10.325], [4.13, 4.541, 13.115], [9.574, 1.588, 8.395], [8.451, 0.439, 10.648], [6.96, 4.046, 9.859], [9.508, 5.196, 11.409], [5.788, 4.113, 10.971], [1.025, 2.388, 5.721], [9.637, 4.157, 6.469], [4.038, 8.484, 5.931], [7.383, 0.137, 8.346], [5.687, 0.768, 6.536], [3.12, 1.013, 10.439], [4.324, 4.573, 11.48], [10.393, 5.964, 10.272], [10.448, 8.305, 9.012], [4.558, 1.013, 9.672], [8.203, 4.706, 10.627], [1.365, 6.654, 7.659], [8.922, 6.267, 8.09], [8.278, 7.539, 10.261], [2.37, 7.868, 9.92], [2.509, 8.99, 6.037], [9.475, 8.98, 12.084], [2.26, 10.498, 5.511], [3.275, 3.481, 10.928], [4.19, 7.248, 8.307], [8.236, 1.189, 9.214], [9.948, 6.637, 5.744], [6.011, 10.142, 7.678], [7.526, 5.428, 6.05], [3.909, 7.348, 9.937], [5.747, 3.474, 6.451], [6.035, 7.693, 18.939], [4.978, 2.168, 6.991], [6.077, 5.282, 19.223], [10.196, 3.928, 12.124], [4.911, 2.234, 8.634], [9.001, 5.64, 6.598], [6.982, 7.917, 12.461], [5.216, 6.1, 6.411], [1.629, 1.094, 7.935], [0.276, 2.44, 11.884], [0.963, 3.523, 8.098], [5.456, 8.44, 12.385], [9.517, 7.021, 9.362], [5.479, 1.032, 12.479], [2.984, 2.084, 11.686], [8.457, 7.735, 11.867], [3.962, 5.936, 10.708], [4.865, 8.292, 10.862], [1.691, 2.283, 12.612], [6.573, 4.87, 8.504], [2.074, 9.091, 7.589], [7.988, 10.429, 13.451], [5.668, 1.068, 10.853], [9.943, 1.236, 12.485], [4.032, 1.666, 12.817], [8.923, 0.031, 12.167], [6.244, 4.941, 6.897], [4.938, 7.596, 6.939], [1.471, 7.997, 8.585], [6.199, 8.6, 7.211], [1.042, 6.544, 6.06], [1.518, 5.007, 5.776], [0.704, 3.779, 6.496], [9.913, 8.854, 20.604], [0.564, 4.73, 18.772], [6.395, 6.552, 22.906], [9.895, 4.029, 22.716], [6.509, 3.656, 20.511], [8.145, 5.436, 23.198], [8.14, 9.316, 24.652], [8.013, 7.961, 20.631], [6.395, 4.027, 22.714], [8.218, 5.156, 20.836], [2.894, 6.551, 22.908], [10.14, 4.276, 16.105], [4.644, 5.437, 23.198], [1.143, 0.189, 23.184], [8.148, 6.877, 24.718], [8.062, 10.425, 21.007], [9.894, 1.308, 22.898], [7.541, 3.031, 15.898], [3.211, 5.735, 19.107], [8.162, 7.802, 17.413], [4.565, 5.346, 21.139], [4.642, 9.316, 24.656], [4.644, 6.876, 24.721], [1.196, 2.623, 20.862], [6.391, 9.28, 22.703], [4.642, 4.063, 24.667], [9.894, 6.554, 22.896], [4.642, 1.621, 24.713], [9.894, 9.283, 22.701], [6.395, 8.026, 24.289], [1.112, 3.454, 17.177], [2.621, 7.425, 15.306], [2.894, 9.277, 22.702], [9.936, 3.851, 20.543], [1.121, 1.165, 19.394], [10.029, 10.261, 19.225], [6.737, 2.44, 18.932], [1.143, 5.437, 23.197], [9.894, 8.024, 24.283], [1.145, 4.063, 24.669], [1.144, 1.62, 24.715], [9.906, 2.413, 18.995], [2.894, 8.026, 24.289], [2.893, 1.304, 22.897], [8.271, 2.609, 20.907], [7.816, 6.556, 19.056], [9.894, 2.77, 24.296], [6.394, 2.769, 24.295], [4.396, 7.866, 20.618], [6.684, 9.105, 17.229], [8.143, 4.062, 24.671], [4.728, 2.901, 15.51], [2.892, 4.027, 22.713], [4.683, 10.373, 21.081], [8.042, 5.751, 15.435], [4.642, 0.188, 23.182], [1.139, 6.876, 24.718], [6.394, 1.304, 22.9], [7.431, 1.24, 14.896], [2.804, 3.877, 20.503], [8.143, 1.621, 24.717], [2.933, 9.35, 20.611], [6.249, 0.088, 15.957], [6.479, 10.256, 18.894], [1.147, 5.243, 21.066], [1.142, 9.315, 24.655], [8.226, 1.172, 19.346], [8.144, 0.19, 23.183], [10.458, 9.439, 15.999], [5.36, 9.964, 12.864], [6.298, 9.13, 20.576], [2.894, 2.77, 24.292], [1.168, 10.387, 21.106], [3.912, 4.131, 14.893], [4.573, 2.934, 20.462], [8.356, 4.898, 18.015], [4.678, 6.33, 19.73], [2.461, 2.852, 18.666], [9.137, 6.372, 12.499], [2.776, 0.038, 19.029], [4.633, 7.567, 13.481], [2.356, 3.996, 15.714], [4.639, 1.574, 18.182], [1.003, 6.474, 19.191], [1.431, 7.919, 20.323], [8.447, 0.355, 17.295], [9.545, 1.31, 15.14], [5.083, 8.186, 16.34], [4.613, 5.566, 15.601], [6.477, 1.952, 13.311], [10.003, 0.434, 16.474], [0.89, 1.409, 17.17], [8.402, 4.441, 16.334], [4.214, 7.262, 15.18], [1.331, 6.984, 17.701], [9.866, 7.031, 19.427], [10.164, 7.103, 15.759]]}, "structure_after_r2SCAN": {"cell_angstrom": [10.5, 10.5, 30.0], "elements": "O O Si O Si O O O O O Si Si O O O O O O O Si O O Si O O O O O Si O O O O Si O Si O Si O O Si O O O Si O O O Si O Si Si Si Si Si O O O O O O O O O Si Si Si Si O Si O Si Hf O O O Hf Hf O O O O O O Hf Hf O O O O O O O O O O O O O O O Hf Hf O O Hf Hf O O Hf Hf O O O Hf O O Hf Hf Hf O Hf O O O O O Hf O O Hf Hf O Hf O O O O Hf Hf O O Hf Hf O V O O V O O O O O Sr V O O O O O O V O V V O O Sr", "tags": "0001001101111000001110110011010100000101011001001011111111001111100000001122122121212221211112212222221121111222212211221121211222112111121211121111111111111111111111111", "positions_angstrom": [[3.497, 2.172, 6.376], [4.709, 10.22, 8.703], [0.591, 2.062, 8.738], [7.472, 2.586, 9.399], [2.102, 1.363, 6.387], [1.678, 7.81, 5.279], [0.696, 2.246, 10.311], [4.31, 4.832, 13.033], [9.574, 1.588, 8.395], [8.437, 0.455, 10.686], [6.975, 4.04, 9.832], [9.514, 5.149, 11.39], [5.791, 4.097, 10.914], [1.025, 2.388, 5.721], [9.637, 4.157, 6.469], [4.038, 8.484, 5.931], [7.383, 0.137, 8.346], [5.687, 0.768, 6.536], [3.156, 1.101, 10.473], [4.387, 4.686, 11.408], [10.401, 5.944, 10.269], [10.448, 8.305, 9.012], [4.556, 1.022, 9.654], [8.2, 4.717, 10.603], [1.365, 6.654, 7.659], [8.922, 6.267, 8.09], [8.3, 7.559, 10.254], [2.373, 7.907, 9.924], [2.509, 8.99, 6.037], [9.37, 8.947, 12.235], [2.26, 10.498, 5.511], [3.269, 3.619, 10.976], [4.19, 7.248, 8.307], [8.236, 1.189, 9.214], [9.948, 6.637, 5.744], [6.011, 10.142, 7.678], [7.526, 5.428, 6.05], [3.932, 7.456, 9.904], [5.747, 3.474, 6.451], [6.166, 8.427, 18.403], [4.978, 2.168, 6.991], [6.22, 6.028, 18.713], [10.147, 3.849, 12.106], [4.911, 2.234, 8.634], [9.001, 5.64, 6.598], [6.917, 7.884, 12.405], [5.216, 6.1, 6.411], [1.629, 1.094, 7.935], [0.36, 2.404, 11.883], [0.963, 3.523, 8.098], [5.486, 8.611, 12.25], [9.529, 7.011, 9.358], [5.616, 1.183, 12.382], [3.06, 2.191, 11.706], [8.408, 7.692, 11.862], [4.081, 6.062, 10.673], [4.895, 8.476, 10.739], [1.77, 2.371, 12.637], [6.573, 4.87, 8.504], [2.074, 9.091, 7.589], [8.159, 10.724, 13.571], [5.714, 1.095, 10.766], [10.239, 1.018, 12.336], [4.173, 1.792, 12.788], [8.97, 0.057, 12.198], [6.244, 4.941, 6.897], [4.938, 7.596, 6.939], [1.471, 7.997, 8.585], [6.199, 8.6, 7.211], [1.042, 6.544, 6.06], [1.518, 5.007, 5.776], [0.704, 3.779, 6.496], [10.016, 9.62, 20.088], [0.673, 5.481, 18.295], [6.559, 7.289, 22.373], [10.059, 4.766, 22.184], [6.685, 4.373, 19.954], [8.309, 6.174, 22.666], [8.304, 10.053, 24.119], [8.125, 8.684, 20.132], [6.559, 4.764, 22.182], [8.368, 5.871, 20.328], [3.058, 7.288, 22.375], [10.264, 5.138, 15.602], [4.808, 6.174, 22.665], [1.307, 0.926, 22.651], [8.312, 7.614, 24.186], [8.267, 11.146, 20.475], [10.058, 2.045, 22.365], [7.683, 3.81, 15.379], [3.358, 6.484, 18.545], [8.315, 8.556, 16.934], [4.672, 6.107, 20.606], [4.806, 10.054, 24.123], [4.808, 7.613, 24.188], [1.32, 3.359, 20.349], [6.556, 10.017, 22.17], [4.807, 4.8, 24.134], [10.059, 7.291, 22.364], [4.806, 2.358, 24.18], [10.059, 10.02, 22.168], [6.559, 8.763, 23.756], [1.081, 4.126, 16.767], [2.537, 8.001, 15.027], [3.058, 10.014, 22.169], [10.095, 4.587, 20.01], [1.285, 1.874, 18.879], [10.168, 10.998, 18.67], [6.897, 3.15, 18.39], [1.307, 6.174, 22.664], [10.059, 8.762, 23.75], [1.309, 4.8, 24.136], [1.308, 2.357, 24.182], [10.1, 3.182, 18.367], [3.058, 8.763, 23.756], [3.057, 2.041, 22.364], [8.473, 3.31, 20.321], [7.968, 7.295, 18.543], [10.058, 3.507, 23.763], [6.558, 3.507, 23.762], [4.54, 8.604, 20.071], [6.738, 9.744, 16.735], [8.307, 4.8, 24.138], [4.86, 3.468, 15.47], [3.056, 4.764, 22.18], [4.842, 11.109, 20.543], [8.075, 6.562, 15.042], [4.806, 0.925, 22.65], [1.303, 7.613, 24.186], [6.558, 2.041, 22.367], [7.616, 1.881, 14.699], [2.945, 4.61, 19.969], [8.308, 2.358, 24.184], [3.078, 10.077, 20.098], [6.246, 0.891, 15.718], [6.734, 10.952, 18.385], [1.338, 5.993, 20.539], [1.307, 10.053, 24.122], [8.398, 1.885, 18.771], [8.308, 0.928, 22.65], [10.728, 10.208, 15.319], [5.6, 10.112, 12.8], [6.447, 9.864, 20.06], [3.058, 3.507, 23.76], [1.31, 11.123, 20.575], [4.037, 4.663, 14.775], [4.734, 3.704, 19.928], [8.494, 5.596, 17.557], [4.81, 7.064, 19.192], [2.557, 3.587, 18.164], [9.122, 6.337, 12.463], [2.922, 0.752, 18.517], [4.476, 7.841, 13.252], [2.411, 4.521, 15.309], [4.781, 2.242, 17.658], [1.124, 7.236, 18.725], [1.581, 8.669, 19.809], [8.651, 1.113, 16.646], [9.788, 2.185, 14.63], [5.062, 8.877, 15.923], [4.588, 6.164, 15.509], [6.662, 2.211, 13.002], [10.256, 1.167, 15.868], [1.093, 2.057, 16.677], [8.524, 5.229, 15.851], [4.131, 7.799, 14.964], [1.352, 7.751, 17.228], [9.985, 7.766, 19.007], [10.336, 7.868, 15.126]]}, "run_times": ["melt and quench of 2 cells with the learned potential PET-MAD, 64 runs (169 atoms): 2,301 to 7,429 s each on 4 vCPUs (AMD EPYC, Intel Xeon).", "r²SCAN relaxation, 128 runs (169 atoms): 111 to 795 s each on 16 vCPUs (AMD EPYC, Intel Xeon).", "HSE06 single point, 4 runs (169 atoms): 723 to 1,147 s each on 16 vCPUs (AMD EPYC, Intel Xeon)."]}